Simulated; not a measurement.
{"formula": "ErMoO4Cl", "space_group": "C2/m", "property": "electric field gradients and quadrupole couplings", "method": {"name": "r²SCAN", "program": "our DFT code", "known_error": "In our tests on 74 crystals, 83 quadrupole couplings of various elements lay typically 10% from the measured ones, and within 25% four times in five, though small ones can be far off."}, "notes": ["The gradients are for atoms at rest. Vzz is the tensor's principal value of largest size. A coupling is the size of eQVzz/h, for the isotope's tabulated quadrupole moment Q (Stone, IAEA, INDC(NDS)-0833, 2021). A site's number counts its element's sites in the structure's order.", "Any hyperfine field from the 4f moments of Er is left out.", "The remaining notes are on the crystal's structure and ground state.", "Er is calculated as trivalent, with its 4f electrons held in the core, so their moment and levels are left out. Its PAW file is pslibrary's, regenerated with an added f projector that was set by agreement with VASP.", "The gap in r²SCAN is usually too narrow, but the 4f levels that are left out, above all Pr's and Tb's, can really lie inside a wide gap, and make the real one narrower still."], "caution": "Some of these results are doubtful; see the notes after them.", "structure": {"cell": {"a": 10.157, "b": 7.162, "c": 6.785, "beta": 107.41}, "sites": [["Er", "4i", 0.2229, 0, 0.1105], ["Mo", "4i", 0.3626, 0, 0.7314], ["O", "4i", 0.2954, 0, 0.4636], ["O", "4i", 0.4569, 0, 0.1989], ["O", "8j", 0.2006, 0.309, 0.1534], ["Cl", "4i", 0.0093, 0, 0.7645]], "relaxed_in": "r²SCAN", "starting_structure": "a calculated one from the Materials Project"}, "values": {"sites": {"Er": {"Vzz_1e21_V_per_m2": null}, "Mo": {"Vzz_1e21_V_per_m2": 7.78, "asymmetry": 0.1, "isotope": "95Mo", "quadrupole_coupling_size_MHz": 4.14, "highest_NQR_line_MHz": 1.24}, "O1": {"Vzz_1e21_V_per_m2": -2.53, "asymmetry": 0.94, "isotope": "17O", "quadrupole_coupling_size_MHz": 1.57, "highest_NQR_line_MHz": 0.419}, "O2": {"Vzz_1e21_V_per_m2": 2.8, "asymmetry": 0.89, "isotope": "17O", "quadrupole_coupling_size_MHz": 1.73, "highest_NQR_line_MHz": 0.467}, "O3": {"Vzz_1e21_V_per_m2": -3.34, "asymmetry": 0.83, "isotope": "17O", "quadrupole_coupling_size_MHz": 2.07, "highest_NQR_line_MHz": 0.562}, "Cl": {"Vzz_1e21_V_per_m2": 4.15, "asymmetry": 0.46, "Vzz_axis": "at 37° to its shortest bond (to Er)", "isotope": "35Cl", "quadrupole_coupling_size_MHz": 8.21, "highest_NQR_line_MHz": 4.24}}}, "ground_state": {"method": "r²SCAN", "program": "our DFT code", "energy_above_hull_meV_per_atom": 0, "magnetic_order_without_4f_moments": "none"}, "notes_on_the_results": {"notes": ["In 10²¹ V/m², Vzz comes out as +9.61 (asymmetry 0.57) at Er. That isn't given as a value, since the 4f electrons are frozen as a round shell, which leaves out their own gradient.", "By Löwdin's projections, Cl's p orbital along the axis of Vzz holds 1.77 electrons, and the two across it 1.87 each on average. These counts move charge from anions to cations, so they compare only between sites with like neighbours, and to about 0.03 electron. In our tests an imbalance of under 0.2 electron followed the gradient poorly.", "Where the asymmetry is near 1, Vzz's sign and axis say little."]}, "run_times": {"this_property": ["Our DFT code, r²SCAN single point with electric field gradients (14 atoms, 180 k-points): 7 s on 16 vCPUs (AMD EPYC).", "Our DFT code, r²SCAN single point (14 atoms, 180 k-points): 9 s on 16 vCPUs (AMD EPYC).", "Together these used 4.3 vCPU-minutes."]}}